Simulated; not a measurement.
{"formula": "Sr2Pt4Si3", "space_group": "I-4m2", "property": "relaxed structure and formation energy", "method": {"name": "r²SCAN", "program": "our DFT code", "known_error": "On alloys and other crystals with few anions or none in our tests, it missed measured formation enthalpies by 0.05 eV per atom and volumes by 1.5% on average. Its competing phases and elements may have used any of our builds. Put on one zero, their energies agreed within 0.13 meV per atom in nine of ten, but about one magnetic run in fifty ended in another state."}, "notes": ["A learned potential took the relaxation's first steps, and DFT finished it. No distortion of lower symmetry was looked for, except any that an order of spins or orbitals brings, so the crystal may be unstable against one.", "The values with spin–orbit coupling rest on a further run, with no atom moved. All the others leave it out. In our tests on six compounds, our DFT code and VASP differed by 0.01 eV per atom on average in the coupling's effect on the formation energy.", "The hull is built from a list of measured and predicted phases of these elements, in the same method. Most of those were relaxed by a learned potential and then loosely by DFT, which in a few left the potential's cell as it was.", "In our tests the cohesive energies of 22 transition metals missed by 0.4 eV per atom on average, and a compound carries its elements' errors in proportion.", "The states at the Fermi level are averaged over about 0.1 eV.", "A label such as Pt1 counts that element's sites, in the structure's order.", "The formation energy is relative to fcc Sr (ferromagnetic in r²SCAN, unlike the real metal; the moments lower that metal by about 8 meV per Sr atom), fcc Pt and diamond Si.", "Our list of phases has no other structure of this formula, so none was compared."], "structure": {"cell": {"a": 4.184, "c": 20.023}, "sites": [["Sr", "4e", 0, 0, 0.1305], ["Pt", "4e", 0, 0, 0.3098], ["Pt", "4f", 0, 0.5, 0.5012], ["Si", "2c", 0, 0.5, 0.25], ["Si", "4e", 0, 0, 0.4294]], "relaxed_in": "r²SCAN", "before_relaxation": {"source": "a calculated one, made by putting other elements into a structure from the Materials Project or the Crystallography Open Database and relaxing it with the learned potential PET-OMat", "space_group": "I-4m2", "cell": {"a": 4.241, "c": 19.851}, "sites": [["Sr", "4e", 0, 0, 0.13], ["Pt", "4e", 0, 0, 0.3088], ["Pt", "4f", 0, 0.5, 0.5013], ["Si", "2c", 0, 0.5, 0.25], ["Si", "4e", 0, 0, 0.4297]]}}, "values": {"formation_energy_eV_per_atom": -0.925, "energy_above_hull_meV_per_atom": 98, "cohesive_energy_eV_per_atom": 5.4, "band_gap_eV": 0.0, "states_at_fermi_level_per_eV_per_atom": 0.56, "unenhanced_sommerfeld_coefficient_mJ_per_K2_per_mol_of_atoms": 1.32, "density_g_per_cm3": 9.85, "volume_Å3_per_atom": 19.47, "magnetic_order": "none", "formation_energy_with_spin_orbit_eV_per_atom": -0.899, "band_gap_with_spin_orbit_eV": 0.0, "states_at_fermi_level_with_spin_orbit_per_eV_per_atom": 0.58, "dimensions_of_bonding": 3, "is_polar": false, "nearest_neighbours_Å": {"Pt–Si": 2.4, "Sr–Si": 3.18}, "neighbours": {"Sr": "6 Si (2 at 3.18 and 4 at 3.19 Å) and 9 Pt at 3.19 to 3.59 Å", "Pt1": "3 Si (1 at 2.40 and 2 at 2.41 Å) and 5 Sr (4 at 3.19 and 1 at 3.59 Å)", "Pt2": "4 Si (2 at 2.51 and 2 at 2.54 Å), 4 Pt at 2.96 Å and 4 Sr (2 at 3.33 and 2 at 3.37 Å)", "Si1": "4 Pt at 2.41 Å and 4 Sr at 3.18 Å", "Si2": "5 Pt (1 at 2.40, 2 at 2.51 and 2 at 2.54 Å), 1 Si at 2.83 Å and 4 Sr at 3.19 Å"}, "lowest_mixture_of_other_formulas": [{"formula": "SrPt2Si2", "space_group": "C2/c", "share_of_atoms": 0.556, "formation_energy_eV_per_atom": -1.004, "structure_is_from": "our own calculations"}, {"formula": "SrPt2Si", "space_group": "Cmcm", "share_of_atoms": 0.444, "formation_energy_eV_per_atom": -1.045, "structure_is_from": "our own calculations"}], "energy_above_that_mixture_meV_per_atom": 98}, "notes_on_the_results": {"notes": ["No lower state came from starting with parallel or opposed spins. The first, coarse run had moments, which died in the relaxation."]}, "run_times": {"relaxation_and_ground_state": ["The learned potential PET-MAD, first guess at the structure, which DFT may not use (9 atoms): 11 s on 4 vCPUs (AMD EPYC).", "Our DFT code, r²SCAN single point, 9 runs: from 14 s (9 atoms, 200 k-points, light settings) to 97 s (18 atoms, 100 k-points, spin-polarised, light settings) on 4 vCPUs (Intel Xeon), summing to 5.6 min.", "Our DFT code, r²SCAN single point, 2 runs (18 atoms, 100 k-points, spin-polarised, light settings): 25 to 43 s each on 16 vCPUs (Intel Xeon).", "Our DFT code, r²SCAN relaxation, 3 runs (9 atoms): from 14 s (576 k-points, 4 steps) to 27 s (243 k-points, spin-polarised, 6 steps) on 16 vCPUs (Intel Xeon), summing to 61 s.", "Our DFT code, r²SCAN single point with band energies (9 atoms, 256 k-points, bands at 119 k-points): 51 s on 4 vCPUs (Intel Xeon).", "Our DFT code, r²SCAN single point with density of states (9 atoms, 147 k-points, 1,176-point k-mesh for the density of states): 34 s on 4 vCPUs (Intel Xeon).", "Our DFT code, r²SCAN+SOC single point with density of states (9 atoms, 147 k-points, 1,176-point k-mesh for the density of states): 28 s on 16 vCPUs (Intel Xeon).", "Together these used 71 vCPU-minutes."]}}